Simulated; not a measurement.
{"formula": "Ba8PdAg2Au", "space_group": "P2/m", "property": "plasma frequency and Fermi velocity", "method": {"name": "r²SCAN", "program": "The DFT code and BoltzTraP2 26.3.1", "known_error": "In our tests on 28 metals, its plasma frequencies missed the measured ones by 13% in the median and were mostly too high, most of all in the magnets Fe and FeSn, at 1.7 and 2.6 times the measured."}, "notes": ["BoltzTraP2 interpolated the bands from 5620 irreducible k-points. The sums over the Fermi surface are at 300 K, without spin–orbit coupling. The plasma frequency is Drude's, unscreened. All electrons are taken to have one mean free path λ, which isn't calculated. Correlations that make electrons heavier are left out."], "values": {"plasma_frequency_eV": 1.99, "rms_fermi_velocity_1e5_m_per_s": 2.91, "resistivity_times_mean_free_path_1e-16_ohm_m2": 39.7, "lowest_plasma_frequency_eV": 1.64, "highest_plasma_frequency_eV": 2.26, "resistivity_times_mean_free_path_along_best_axis_1e-16_ohm_m2": 30.8, "resistivity_times_mean_free_path_along_worst_axis_1e-16_ohm_m2": 60.4}, "structure": {"cell": {"a": 7.731, "b": 9.671, "c": 7.935, "beta": 90.05}, "sites": [["Ba", "2m", 0.2624, 0, 0.6884], ["Ba", "2n", 0.2705, 0.5, 0.681], ["Ba", "4o", 0.2187, 0.243, 0.1723], ["Pd", "1a", 0, 0, 0], ["Ag", "2l", 0.5, 0.2466, 0.5], ["Au", "1b", 0, 0.5, 0]], "relaxed_in": "r²SCAN", "starting_structure": "a calculated one from the Alexandria database"}, "ground_state": {"method": "r²SCAN", "program": "dft", "energy_above_hull_meV_per_atom": 29, "magnetic_order": "none"}, "notes_on_the_results": {"notes": ["The plasma frequency is 2.26 eV at 14° from [10−1], 2.01 at 12° from [101] and 1.64 along b, with a root mean square of 1.99. On their own k-mesh, these sums have 0.88 states per eV and atom at the Fermi level.", "The resistivity times λ is 30.8 × 10⁻¹⁶ Ω m² at 11° from [10−1], 37.7 at 10° from [101] and 60.4 along b, with a harmonic mean of 39.7."]}, "run_times": {"this_property": ["r²SCAN single point with band energies, 15 runs (12 atoms, 72 k-points): from 20 s (bands at 40 k-points) to 2.3 min (bands at 1,405 k-points) on 16 vCPUs (AMD EPYC), summing to 17 min.", "BoltzTraP2, band interpolation and Boltzmann transport, 5 runs (12 atoms, 8 bands): from 2 s (40 irreducible k-points) to 28 s (2,030 irreducible k-points) on 4 vCPUs (AMD EPYC), summing to 39 s.", "BoltzTraP2, band interpolation and Boltzmann transport (12 atoms, 8 bands, 5,620 irreducible k-points): 3.1 min on 32 vCPUs (AMD EPYC).", "Together these used 6.3 vCPU-hours."]}}